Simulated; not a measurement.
{"formula": "MnMoTeO6", "space_group": "P2_12_12", "property": "magnetic ground state among collinear orders", "method": {"name": "r²SCAN+U+rVV10 (U = 1.7 eV on Mn and 2.7 eV on Mo)", "program": "dft", "known_error": "On oxides and halides with a U in our tests, it told rightly whether a magnet has a net moment or is an antiferromagnet in 158 of 184, missed measured ordered moments by 0.3 μB on average, and gave an order to 10 of 11 that really have none."}, "notes": ["The moments are spins alone, and a site's is that within a sphere whose radius is about 0.4 of its atom's shortest bond.", "The values with spin–orbit coupling rest on a further run, with no atom moved and the spins started along c. All the others leave it out.", "In our tests on oxides, the gap in r²SCAN with a U missed measured ones by 0.5 eV on average, and was about as often too wide as too narrow."], "caution": "Some of these results are doubtful; see the notes after them.", "values": {"magnetic_order": "antiferromagnetic", "kind_of_order_is_decided_in_this_method": true, "net_moment_μB_per_formula_unit": 0.0, "site_moments_μB": {"Mn": [4.2, -4.2]}, "with_spin_orbit": {"sizes_of_spin_moments_μB": {"Mn": 4.2}}, "without_it_on_the_same_k_points": {"sizes_of_spin_moments_μB": {"Mn": 4.2}}, "list_of_orders": [{"order": "the ground state's order (spins opposed in all of the Mn–Mn pairs at 3.70 Å, none at 5.11 Å and none at 8.89 Å)", "energy_meV_per_magnetic_atom": -10.0}, {"order": "spins opposed in all of the Mn–Mn pairs at 3.70 Å, none at 5.11 Å and all at 8.89 Å", "energy_meV_per_magnetic_atom": -10.0}, {"order": "spins opposed in half of the Mn–Mn pairs at 3.70 Å, all at 5.11 Å and none at 8.89 Å", "energy_meV_per_magnetic_atom": -5.8}, {"order": "spins opposed in half of the Mn–Mn pairs at 3.70 Å, all at 5.11 Å and all at 8.89 Å", "energy_meV_per_magnetic_atom": -5.8}, {"order": "parallel spins", "energy_meV_per_magnetic_atom": 0}]}, "structure": {"cell": {"a": 5.109, "b": 5.279, "c": 8.883}, "sites": [["Mn", "2a", 0, 0, 0.0224], ["Mo", "2b", 0, 0.5, 0.6864], ["Te", "2b", 0, 0.5, 0.2538], ["O", "4c", 0.1612, 0.2941, 0.5699], ["O", "4c", 0.2138, 0.6765, 0.1144], ["O", "4c", 0.25, 0.1867, 0.2092]], "relaxed_in": "r²SCAN+U+rVV10 (U = 1.7 eV on Mn and 2.7 eV on Mo)", "starting_structure": "a calculated one from the Materials Project"}, "ground_state": {"method": "r²SCAN+U+rVV10", "program": "dft", "energy_above_hull_meV_per_atom": 22}, "notes_on_the_results": {"notes": ["By their coarse meshes of k-points, the list's energies can be several meV off.", "Spins are opposed in all of the Mn–Mn pairs at 3.69 Å and in none at 5.11 Å. The spins form alternating (010) layers, 2.6 Å apart.", "This is the lowest state found from ten collinear starts. The list's distances and energies, per Mn, are from rougher runs with fewer k-points, on the structure relaxed from parallel spins. With the two compared states relaxed and with the full k-points, this state lies 10.2 meV per Mn below parallel spins. The list leaves out further states, from −5.8 up."]}}